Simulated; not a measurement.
{"formula": "ZrTi2N4", "space_group": "Cmcm", "property": "surface energy and work function", "of": {"face": "(1 3 0)", "termination": "ZrN, with 2 N at 0.36 Å beneath it as cut"}, "method": {"name": "r²SCAN on a slab", "program": "dft", "known_error": "In our r²SCAN tests, work functions were 0.2 eV too low on average and up to 0.7 (37 faces of 16 crystals), and five elements' mean surface energies within 21% of measurement; compounds' are untested."}, "notes": ["The surface stress is rough: in our test on one face of a metal, it went from 0.8 to 1.9 N/m with the mesh and the thickness.", "The cut breaks 12.1 Ti–N (2.05 to 2.09 Å) and 9.1 Zr–N (2.14 to 2.30 Å) bonds per nm², for the two new faces together.", "The slab is bare and stoichiometric. A learned potential (PET-OMat) chose its cut and starting positions, from which r²SCAN relaxed it. A reconstruction may have been missed, and no other thickness was tried."], "caution": "The crystal's structure or ground state is in some doubt; see the notes after the results.", "values": {"surface_energy_J_per_m2": 1.58, "work_function_eV": 4.21, "tensile_surface_stress_averaged_over_directions_N_per_m": 1.9, "outer_atoms_move_out_from_slab_middle_A": {"Zr": -0.22, "N": 0.1}}, "structure": {"cell": {"a": 2.979, "b": 9.775, "c": 9.973}, "sites": [["Zr", "4c", 0, 0.1143, 0.25], ["Ti", "8f", 0, 0.3679, 0.0696], ["N", "4a", 0, 0, 0], ["N", "4c", 0, 0.4573, 0.25], ["N", "8f", 0, 0.2681, 0.6177]], "relaxed_in": "r²SCAN", "starting_structure": "a calculated one from the Alexandria database", "slab": {"atoms": 70, "thickness_A": 11.0, "surface_cell": {"a": 6.62, "b": 9.97, "gamma": 90.0}}}, "ground_state": {"method": "r²SCAN", "program": "dft", "energy_above_hull_meV_per_atom": 12, "magnetic_order": "none"}, "notes_on_the_results": {"notes": ["The remaining notes are on the crystal's structure and ground state.", "The ground state's bands, in r²SCAN, touch or overlap only slightly, and that functional can close a real gap."]}, "run_times": {"this_property": ["The learned potential PET-OMat, first guess at the structure, which DFT may not use (14 atoms): 8 s on 4 vCPUs (Intel Xeon).", "The learned potential PET-OMat, screening and relaxations of candidate slabs, 3 runs (at most 112 atoms): from 70 s (1 face) to 6.6 min (13 faces) on 16 vCPUs, summing to 9.0 min.", "r²SCAN relaxation in a fixed cell (70 atoms, 24 k-points, cell with vacuum, 6 steps): 5 s on one H100 GPU.", "r²SCAN single point (70 atoms, 54 k-points, cell with vacuum): 4 s on one H100 GPU.", "r²SCAN single point (14 atoms, 1,620 k-points): 90 s on 4 vCPUs (Intel Xeon Platinum 8488C).", "r²SCAN single point (28 atoms, 798 k-points): 25 s on 16 vCPUs (AMD EPYC).", "r²SCAN relaxation in a fixed cell, 2 runs (cell with vacuum): 90 s (56 atoms, 52 k-points, 7 steps) and 94 s (98 atoms, 16 k-points, 6 steps) on 16 vCPUs (AMD EPYC).", "r²SCAN single point, 3 runs: from 63 s (14 atoms, 1,584 k-points) to 96 s (98 atoms, 36 k-points, cell with vacuum) on 16 vCPUs (AMD EPYC), summing to 4.0 min.", "r²SCAN single point with band energies (56 atoms, 114 k-points, bands at 27 k-points, cell with vacuum): 2.0 min on 16 vCPUs (AMD EPYC).", "Together these used 5.0 vCPU-hours and 9 s of an H100.", "These runs were for 3 cuts of its faces together."]}}